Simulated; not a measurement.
{"formula": "YTh3P4", "space_group": "Pm-3m", "property": "relaxed structure and formation energy", "method": {"name": "r²SCAN", "program": "our DFT code", "known_error": "On compounds other than oxides and halides in our tests, it missed measured formation enthalpies by 0.06 eV per atom and volumes by 1.6% on average. Its competing phases and elements may have used any of our builds. Put on one zero, their energies agreed within 0.13 meV per atom in nine of ten, but about one magnetic run in fifty ended in another state."}, "notes": ["A learned potential took the relaxation's first steps, and DFT finished it. No distortion of lower symmetry was looked for, except any that an order of spins or orbitals brings, so the crystal may be unstable against one.", "The values with spin–orbit coupling rest on a further run, with no atom moved. All the others leave it out. In our tests on ThN and ThTe, the coupling raised the formation energy by 0.01 eV per atom in our DFT code, but by 0.06 and 0.03 in VASP.", "The hull is built from a list of measured and predicted phases of these elements, in the same method. Most of those were relaxed by a learned potential and then loosely by DFT, which in a few left the potential's cell as it was.", "In our tests the cohesive energies of 22 transition metals missed by 0.4 eV per atom on average, and a compound carries its elements' errors in proportion.", "In our tests the cohesive energies of Th to Cm missed by up to 1 eV per atom.", "The states at the Fermi level are averaged over about 0.1 eV.", "A label such as P1 counts that element's sites, in the structure's order.", "The formation energy is relative to hcp Y (ferromagnetic in r²SCAN, unlike the real metal; the moments lower that metal by about 40 meV per Y atom), fcc Th and black P (measured enthalpies usually start from red P or else from white P, which lies higher).", "Our list of phases has no other structure of this formula, so none was compared.", "Thorium has no stable isotope, so this crystal is radioactive."], "values": {"formation_energy_eV_per_atom": -1.773, "energy_above_hull_meV_per_atom": 6, "cohesive_energy_eV_per_atom": 6.21, "band_gap_eV": 0.0, "states_at_fermi_level_per_eV_per_atom": 0.45, "unenhanced_sommerfeld_coefficient_mJ_per_K2_per_mol_of_atoms": 1.07, "density_g_per_cm3": 7.61, "volume_Å3_per_atom": 24.8, "magnetic_order": "none", "formation_energy_with_spin_orbit_eV_per_atom": -1.773, "band_gap_with_spin_orbit_eV": 0.0, "states_at_fermi_level_with_spin_orbit_per_eV_per_atom": 0.45, "dimensions_of_bonding": 3, "is_polar": false, "nearest_neighbours_Å": {"Th–P": 2.92, "Y–P": 2.92}, "neighbours": {"Y": "6 P at 2.92 Å [YP₆ octahedron]", "Th": "6 P at 2.92 Å [ThP₆ octahedron]", "P1": "6 Th at 2.92 Å", "P2": "2 Y at 2.92 Å and 4 Th at 2.92 Å"}, "lowest_mixture_of_other_formulas": [{"formula": "ThP", "space_group": "Fm-3m", "share_of_atoms": 0.7, "formation_energy_eV_per_atom": -1.741, "structure_is_from": "the Materials Project"}, {"formula": "Y5ThP6", "space_group": "C2/m", "share_of_atoms": 0.3, "formation_energy_eV_per_atom": -1.868, "structure_is_from": "Alexandria"}], "energy_above_that_mixture_meV_per_atom": 6}, "structure": {"cell": {"a": 5.832}, "sites": [["Y", "1a", 0, 0, 0], ["Th", "3c", 0, 0.5, 0.5], ["P", "1b", 0.5, 0.5, 0.5], ["P", "3d", 0.5, 0, 0]], "relaxed_in": "r²SCAN", "before_relaxation": {"source": "a calculated one from the Alexandria database", "space_group": "Pm-3m", "cell": {"a": 5.822}, "sites": [["Y", "1a", 0, 0, 0], ["Th", "3c", 0, 0.5, 0.5], ["P", "1b", 0.5, 0.5, 0.5], ["P", "3d", 0.5, 0, 0]]}}, "notes_on_the_results": {"notes": ["Through its 6 P, Y shares edges with 12 Th, and corners with 6 Y (Y–P–Y 180°). Through its 6 P, Th shares edges with 4 Y and 8 Th, and corners with 6 Th (Th–P–Th 180°).", "The relaxed crystal is itself among the listed phases, one from Alexandria.", "No lower state came from starting with parallel spins."]}, "run_times": {"relaxation_and_ground_state": ["The learned potential PET-MAD, first guess at the structure, which DFT may not use (8 atoms): 10 s on 4 vCPUs (AMD EPYC).", "Our DFT code, r²SCAN single point, 5 runs (8 atoms): from 5 s (54 k-points, spin-polarised) to 7 s (256 k-points, spin-polarised, light settings) on 4 vCPUs (AMD EPYC), summing to 29 s.", "Our DFT code, r²SCAN relaxation (8 atoms, 256 k-points, 3 steps): 6 s on 4 vCPUs (AMD EPYC).", "Our DFT code, r²SCAN single point with band energies (8 atoms, 256 k-points, bands at 72 k-points): 8 s on 4 vCPUs (AMD EPYC).", "Our DFT code, r²SCAN single point with density of states (8 atoms, 5×5×5 k-mesh, 10×10×10 k-mesh for the density of states): 7 s on 4 vCPUs (AMD EPYC).", "Our DFT code, r²SCAN+SOC single point with density of states (8 atoms, 5×5×5 k-mesh, 10×10×10 k-mesh for the density of states): 10 s on 16 vCPUs (AMD EPYC).", "Together these used 6.7 vCPU-minutes."]}}